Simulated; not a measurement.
{"formula": "ZnZrN2", "space_group": "P3m1", "property": "point defect", "of": {"defect": "Zn vacancy"}, "method": {"name": "HSE06 supercell at one k-point, with the atoms held where r²SCAN left them after a search in PBEsol, and corrected for its size", "program": "VASP 6.6.1, with our DFT code for the band gap and the permittivities, and pydefect 0.10.1 for the correction", "known_error": "This sort of defect wasn't checked systematically, but donors' levels deeper than 0.1 eV were 0.3 eV from measured ones on average, and anion vacancies' 0.5 eV."}, "notes": ["Charges from +4 to −2 were calculated, in a supercell of 72 atoms whose images lie 9.8 Å apart. There, at one mean-value k-point, away from Γ, VASP relaxed 29 defect structures with PBEsol, and then, with r²SCAN, the best at each charge that the defect held. A relaxation stops, often at its first step in the second functional, once it is predicted to gain under 4 meV more in the first or 8 meV in the second, and that gain is counted. One that runs out of steps may have up to 50 meV left. The size correction (after Kumagai and Oba) uses a static permittivity of 14 to 48 by axis.", "VASP then ran HSE06 on six of the defect's structures and on the perfect cell, with the atoms held. Those are the states that were stable in r²SCAN or might become so, and the hybrid hasn't tested any other charge. The valence-band top is the perfect cell's highest level, moved by r²SCAN's step from its k-point to the true top, and the gap of 3.2 eV is HSE06's by our DFT code.", "At a charge of 0 or above, the vacancy's holes can bond the anions around it in many ways. So further starting structures brought those anions together, or moved one towards the empty site. The most promising new structures, if any, were also relaxed in r²SCAN, and count where it finds them clearly lower. A still lower one isn't ruled out.", "Only the nearest neighbours are listed, so longer bonds may be left out.", "The remaining notes are on the crystal's structure and ground state.", "The gap in r²SCAN is typically 20 to 30% too narrow, by our tests."], "caution": "Some of these results are doubtful; see the notes after them.", "structure": {"cell": {"a": 3.279, "c": 5.274}, "sites": [["Zn", "1a", 0, 0, 0], ["Zr", "1b", "1/3", "2/3", 0.4479], ["N", "1a", 0, 0, 0.6332], ["N", "1c", "2/3", "1/3", 0.1898]], "relaxed_in": "r²SCAN", "starting_structure": "a calculated one from the Materials Project"}, "values": {"host_band_gap_eV": 3.21, "stable_charges": null, "transition_levels": [{"charges": "+4/-2", "above_valence_band_eV": null, "below_conduction_band_eV": null}]}, "ground_state": {"method": "r²SCAN", "program": "our DFT code", "energy_above_hull_meV_per_atom": 0, "magnetic_order": "none"}, "notes_on_the_results": {"notes": ["As the Fermi level rises through the gap, the defect's charge seems to go from +4 to −2. (+4/−2) isn't settled: at a charge of 0, a further hole may well be held like the one before it, but this method can't show by how much. The charge of +4 may not be stable at all, since the state at a charge of −1 may lie lower.", "Counting from the valence-band top, the study from r²SCAN's energies, in the same gap, has (+4/−2) unsettled at 0.84 eV. Not all of that study's levels are settled.", "At a charge of −2, its 4 nearest N (at first 1.93 to 2.14 Å away) move about 0.1 Å outwards. At a charge of +4, one N atom nearby moves 1.9 Å, into the empty site, and then has 1 N at 1.13 Å.", "At a charge of +4, HSE06 leaves a force of 2.4 eV/Å, net of any in the perfect cell, on an atom, so that state might gain up to some tenths of an eV by relaxing.", "These further numbers aren't settled. By HSE06's own states, at +4, +3, +2, +1, 0 and −2, (+4/−2) lies 0.88 eV above the valence-band top.", "The study in r²SCAN has these doubts, which the hybrid hasn't tested. With the Fermi level at the valence-band top, N on Zn's site and a distant vacancy of N together cost 0.7 eV less, so there this vacancy may turn into such a pair.", "HSE06 often makes so wide a gap too narrow, by a few tenths of an eV or, in the widest, by over 2 eV, so levels may lie further from one edge or both than is given, and one just inside the true gap may be missed."]}, "run_times": {"this_property": ["Our DFT code, r²SCAN single point (4 atoms, 240 k-points): 5 s on 4 vCPUs (AMD EPYC).", "Our DFT code, HSE06 single point with band energies, 2 runs (4 atoms, 240 k-points): 15 s (bands at 1 k-point) and 16 s (bands at 2 k-points) on 16 vCPUs (AMD EPYC).", "Our DFT code, r²SCAN single point with band energies (4 atoms, 450 k-points, bands at 4 k-points): 5 s on 4 vCPUs (AMD EPYC).", "Our DFT code, r²SCAN DFPT Γ-point phonons, permittivity and Born charges with their ground state (4 atoms, 240 k-points, further k-points of its own for the field's response): 20 s on 4 vCPUs (AMD EPYC).", "pydefect, finite-size charge corrections, 38 runs: 2 to 3 s each on 4 vCPUs, summing to 88 s.", "Its runs, timed or not, include those on the perfect crystal, and the semilocal search for the defect's structures."]}}